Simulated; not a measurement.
{"formula": "GeSi7", "space_group": "P-43m", "property": "piezoelectric response", "method": {"name": "r²SCAN, from the Berry phases and stresses of strained cells, the Born charges and the vibrations at Γ, at 0 K", "program": "dft", "known_error": "In our tests of r²SCAN on three crystals like wurtzite, d₃₃ was 2 to 20% from the measured one, and a soft crystal's coefficients, or those whose electrons' and atoms' parts largely cancel, can be much further off."}, "notes": ["The coefficients are the independent ones of one domain, in Voigt's notation, with x along a and y in the plane of a and b. e is for a held strain, and d for a free crystal."], "caution": "Some of these results are doubtful; see the notes after them.", "values": {"largest_longitudinal_e_C_per_m2": 0.01, "largest_longitudinal_d_pC_per_N": 0.1, "largest_shear_d_pC_per_N": 0.1, "size_of_hydrostatic_d_pC_per_N": 0.0, "largest_longitudinal_g_mV_m_per_N": 0.6, "largest_thickness_coupling_k2_percent": 0.0, "largest_shear_thickness_coupling_k2_percent": 0.0, "largest_clamped_film_e31f_C_per_m2": 0.01, "largest_harvesting_figure_GPa": 0.0, "e_C_per_m2": {"e14": 0.01}, "d_pC_per_N": {"d14": 0.1}, "elastic_constants_GPa": {"C11": 163, "C12": 59.6, "C44": 80.3}}, "structure": {"cell": {"a": 5.469}, "sites": [["Ge", "1a", 0, 0, 0], ["Si", "3c", 0, 0.5, 0.5], ["Si", "4e", 0.2524, 0.2524, 0.2524]], "relaxed_in": "r²SCAN", "starting_structure": "a calculated one from the Materials Project"}, "ground_state": {"method": "r²SCAN", "program": "dft", "energy_above_hull_meV_per_atom": 4, "magnetic_order": "none"}, "notes_on_the_results": {"notes": ["The longitudinal e is largest in size along [111], at +0.01 C/m². Of that, +0.02 comes from the electrons with the atoms held, and −0.01 from the atoms' shifts.", "A plate's most nearly longitudinal thickness vibration has a coupling k² of under 0.1%, however the plate is cut. A shear thickness vibration's k² is under 0.1% in any cut.", "In a film that its substrate holds in the plane, the transverse coefficient e₃₁,f, which is the charge on its faces for a stretch in the plane, is up to 0.01 C/m² in size, with the film's normal along [001]. The harvesting figure e₃₁,f²/ε is under 0.1 GPa.", "In size, the largest longitudinal d is 0.1 pC/N, along [111]. The largest voltage coefficient g of a plate with electrodes on its faces, which is d over the free crystal's permittivity, both along its normal, is 0.6 mV m/N, along [111]. The largest shear coefficient of any cut is 0.1 pC/N in size, with the field along [001], and the shear in the plane normal to the field. The crystal isn't polar, so an equal pressure on all sides gives no polarisation.", "No total e here reaches 0.1 C/m², and two programs' values can differ by 0.02 C/m², so e and the figures that follow from it are rough.", "The remaining notes are on the crystal's structure and ground state.", "At its size, the gap in r²SCAN is typically 20 to 40% too narrow, by our tests, and can be under half the real one."]}, "run_times": {"this_property": ["r²SCAN DFPT Γ-point phonons, permittivity and Born charges with their ground state (8 atoms, 256 k-points, 256-point k-mesh for the field's response in a reduced basis): 41 s on 16 vCPUs (AMD EPYC).", "r²SCAN single point with Berry-phase polarisation, 3 runs (8 atoms, 9×9×9 k-mesh): 13 to 27 s each on 4 vCPUs (AMD EPYC), summing to 66 s.", "Together these used 15 vCPU-minutes."]}}